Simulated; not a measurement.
{"fragment": "CHCC", "formula": "C3H", "face": "CoSi₂(111)", "about": "Part of a network of reactions for the thermal atomic layer deposition of CoSi2 on itself. The slab was cut from the crystal at rev-vdW-DF2's lattice (a = 5.349 Å), and is 10.7 Å thick, with its lowest 50% of atoms held and Si outermost. In rev-vdW-DF2 it had the lowest surface energy of 18 endings of 9 low-index faces that aren't polar, each in its smallest cell, at chemical potentials midway between those of the film's equilibria with its two neighbouring solids. In rev-vdW-DF2's tests of this slab with Cl, CO and an adatom, a finer k-mesh than the energies' moved an energy of adsorption by up to 0.02 eV (1.6%), a wider cell (where the site was the same) by 0.01 eV (1.2%), and more held layers by 0.09 eV (7.5%), where the percentages are of those energies' mean size.", "method": "Plane-wave PAW DFT. rev-vdW-DF2 made the structures and vibrations, from starts that learned potentials proposed, and r²SCAN+rVV10, optB88-vdW and RPBE are single points on those structures. optB88-vdW is close kin to rev-vdW-DF2, so their agreement shows little, and RPBE has no dispersion, so it binds large fragments too weakly. A star marks what is adsorbed. Each fragment is alone in its cell on a clean face, where a film that grows is crowded and rough. Energies are electronic, with no zero-point energy unless they say so. The slab is Co36Si72, with its lowest 54 atoms held, in a cell of 1.12 nm² by 27.5 Å, with a dipole correction. Its k-mesh is 2×2 shifted for structures and 3×3 shifted for energies, which are extrapolated from a Gaussian smearing of 0.2 eV. Each energy had a search for lower electronic states. rev-vdW-DF2's also tested for a magnet, and the other methods have spin only where it found one. Free molecules and solids were relaxed in rev-vdW-DF2 too, in cells and meshes of their own, and each method has one cutoff for them and the slab. Atoms count as bonded within 1.22 times the sum of their covalent radii plus 0.1 Å, and hollows of different stacking aren't told apart. Wavenumbers are with the slab held still, so by the reduced mass the stretch of a bond to one of its atoms is too low, by up to about half where that atom is much the lighter.", "search": "The learned potential PET-MAD relaxed 112 starts, which were made by docking it at random sites. It then tried 64 changes to the lowest. Another learned potential relaxed 144 more starts. DFT relaxed 5 of the proposed structures.", "known_errors": ["Against 9 binding energies of H, O and small molecules on Ru, Rh and Ir, derived from measurements, the mean absolute error was 0.33 eV (29% of the mean size) in rev-vdW-DF2, 0.49 (43%) in r²SCAN+rVV10, 0.33 (29%) in optB88-vdW and 0.29 (25%) in RPBE. In rev-vdW-DF2, all of them were too strong. RPBE's error is mostly that of NH₃ and two alkanes, which it binds too weakly or not at all. In rev-vdW-DF2, 7 differences between them of over 0.2 eV (0.61 on average) were 25% off, and 100% had the right sign. So rev-vdW-DF2 missed our pass mark (0.2 eV and 25%, with differences under 50% off and 85% right in sign). Trends between faces are barely tested. No measured case had a halogen, a precursor or a large ligand, or was on Mo or a compound.", "A random 75 early fragments were searched again, about three times as hard and from another seed. In rev-vdW-DF2 that found a state over 0.1 eV lower (3% of a mean formation energy) in 6 of them, by at most 0.8 eV. The larger ones among them had had about 50 to 65 starts on PET-MAD, where later ones have 112."], "formation_energy_eV": {"reaction": "3 CH4(g) → CHCC* + 5.5 H2(g)", "rev-vdW-DF2": 5.07, "r²SCAN+rVV10": 5.43, "optB88-vdW": 5.17, "RPBE": 5.99, "range": "0.92 eV, 17% of their mean size (0.36 eV without RPBE)", "signs": "agree"}, "in_rev-vdW-DF2": {"bonded": "C to 2 Co and 2 Si; C to 1 Co and 1 Si (×2)", "bonds_to_the_slab_Å": {"C1–Si(s)": [1.84, 1.96], "C1–Co(s)": [2.05, 2.08], "C2–Si(s)": [1.89], "C2–Co(s)": [2.12], "C3–Si(s)": [1.86], "C3–Co(s)": [2.1]}, "own_bonds_Å": {"C1–C2": 1.51, "C2–C3": 1.41, "C3–H4": 1.09}, "bader_charge_e": -2.91, "bader_charges_e": {"C1": -1.46, "C2": -0.71, "C3": -0.81, "H4": 0.07}, "work_function_eV": {"clean": 5.15, "with_it": 4.78}, "d_band_centre_of_the_bonded_atoms_when_clean_eV": -1.26, "largest_move_of_a_slab_atom_Å": 0.36, "wavenumbers_cm-1": "319 365 405 440 556 595 700 747 950 1084 1262 3087", "poses_and_their_eV_above_it_on_the_structures_mesh": [["C to 2 Co and 2 Si; C to 1 Co and 1 Si (×2)", 0.0], ["C to 2 Co and 2 Si; C to 1 Co and 1 Si (×2)", 0.02], ["C to 1 Co and 2 Si; C to 1 Si (×2)", 0.25], ["C to 1 Co and 1 Si (×2); C to 1 Si", 0.27], ["C to 1 Co and 1 Si; C to 1 Si (×2)", 0.31]], "structure_Å": "C1 0.00 0.00 0.24; C2 1.28 -0.42 0.93; C3 1.48 -1.77 1.29; H4 2.19 -2.10 2.05; Si(s) 0.57 -0.41 -1.59; Co(s) -1.29 -1.40 -0.59; Co(s) 0.43 1.77 -0.70; Si(s) -1.63 0.86 0.26; Co(s) 2.35 -1.46 -0.58; Si(s) 2.43 0.88 0.20; Si(s) 0.36 -2.79 0.22"}, "run_times": ["a search for a fragment's poses with the learned potential PET-MAD (112 atoms): 548 s on 16 vCPUs (AMD EPYC).", "relaxations with a learned potential, and not DFT (112 atoms): 24 s on one shared H100.", "rev-vdW-DF2 relaxation of a slab, 6 runs (108 to 112 atoms): 32 to 200 s each on 16 vCPUs (AMD EPYC).", "rev-vdW-DF2 single point on a slab, with a search for lower electronic states, 3 runs (108 to 112 atoms): 19 to 447 s each on 16 vCPUs (AMD EPYC).", "r²SCAN+rVV10 single point on a slab, with a search for lower electronic states, 2 runs (108 to 112 atoms): 115 to 281 s each on 16 vCPUs (AMD EPYC).", "optB88-vdW single point on a slab, with a search for lower electronic states, 2 runs (108 to 112 atoms): 45 to 65 s each on 16 vCPUs (AMD EPYC).", "RPBE single point on a slab, with a search for lower electronic states, 2 runs (108 to 112 atoms): 34 to 66 s each on 16 vCPUs (AMD EPYC).", "rev-vdW-DF2 force constants of an adsorbate by finite differences in the DFT code (112 atoms): 506 s on 16 vCPUs (AMD EPYC)."]}